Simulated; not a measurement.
{"formula": "CaPtIn2", "space_group": "Cmcm", "property": "phonon-limited electrical resistivity", "method": {"name": "Harmonic phonons and their coupling to the electrons by linear response in r²SCAN, without spin–orbit coupling, and then the Boltzmann equation, whose result our own script scales to the converged plasma energy", "program": "dft", "known_error": "In our tests it gave 0.35 to 1.6 times the measured resistivities of 37 compounds, and typically 0.85 times."}, "notes": ["The mesh of phonons stands for a supercell 13 Å wide. The electrons' smearing of 0.4 eV, with which the phonons were calculated, can hide a weak charge-density wave. For the sums over the Fermi surface, the phonons and their coupling were interpolated onto a much denser mesh.", "The resistivity that is given without an axis is the inverse of the conductivity's mean over directions, the mean free path is a mean too, and the plasma energy a root mean square.", "Spin–orbit coupling is left out, which may matter with Pt.", "In our tests on 20 superconductors, λ in r²SCAN was typically 1.5 times the value inferred from experiment."], "caution": "Some of these results are doubtful; see the notes after them.", "values": {"resistivity_300K_microohm_cm": 15, "resistivity_by_axis_300K_microohm_cm": {"a": 14, "b": 24, "c": 11}, "resistivity_rise_300K_percent_per_K": 0.35, "resistivity_77K_microohm_cm": 2.9, "resistivity_of_8nm_wire_along_best_of_three_axes_300K_microohm_cm": 24, "current_weighted_mean_free_path_300K_nm": 11, "drude_lifetime_300K_fs": 14, "electronic_thermal_conductivity_by_wiedemann_franz_300K_W_per_m_K": 50, "plasma_energy_eV": 4.9, "plasma_energy_by_axis_eV": {"a": 5.0, "b": 3.9, "c": 5.7}, "root_mean_square_fermi_speed_1e6_m_per_s": 0.73, "states_of_both_spins_at_fermi_level_per_eV_per_atom": 0.39, "electron_phonon_coupling_lambda": 0.31, "transport_electron_phonon_coupling": 0.3, "phonon_energy_below_which_half_of_the_transport_coupling_lies_meV": 12, "phonon_energy_below_which_half_of_the_resistivity_at_77K_lies_meV": 10}, "measured": ["Measured: resistivity 20 μΩ cm (295 K)."], "structure": {"cell": {"a": 4.425, "b": 10.468, "c": 7.831}, "sites": [["Ca", "4c", 0, 0.0669, 0.25], ["Pt", "4c", 0, 0.783, 0.25], ["In", "8f", 0, 0.3554, 0.0521]], "relaxed_in": "r²SCAN", "starting_structure": "a calculated one from the Materials Project"}, "ground_state": {"method": "r²SCAN", "program": "dft", "energy_above_hull_meV_per_atom": 0, "magnetic_order": "none"}, "notes_on_the_results": {"notes": ["In μΩ cm, the resistivity is 1207 times the transport coupling, λ_tr, over the square of the plasma energy in eV, times 0.98 for how fully 300 K excites the phonons, and times 1.00 for the rest: the current favours the states that scatter least, and the bands change within kT of the Fermi level. The rise with temperature and the value at 77 K are by Ziman's formula, which at 77 K lay 10 to 80% above the full Boltzmann equation in our tests.", "The wire is a square one along c, the best of three directions at right angles, whose walls scatter every electron diffusely. Wires in other directions may differ: in our two tests on cubic metals, they gave up to 7% more in NiAl, and about twice as much in ReO₃.", "The mean free path isn't scaled to the converged plasma energy, and its convergence with the mesh for the Fermi surface wasn't checked. With an eighth of the points on the mesh for the Fermi surface, the resistivity comes out within 1%, and the wire's differs by under 1%. The full mesh's density of states is within 3% of the converged one. The phonons' own mesh wasn't refined. At q = (0, 0, 0.5), q = (0, 1, 0.5) and q = (0.5, 0.5, 0) in the reciprocal axes of the cell that is given, where a distortion would double the primitive cell, the phonons are merely interpolated, so an instability there could be missed."]}, "run_times": {"this_property": ["r²SCAN single point, 2 runs (8 atoms): 7 s (75 k-points) and 20 s (540 k-points) on 4 vCPUs (AMD EPYC).", "r²SCAN relaxation, 2 runs (8 atoms, 4 steps): 9 s (240 k-points) and 13 s (540 k-points) on 16 vCPUs (AMD EPYC).", "r²SCAN DFPT electron–phonon coupling with its ground state, Boltzmann resistivity and Eliashberg equations (8 atoms, 324 k-points, 12-point q-mesh, 6,144-point fine k- and q-mesh): 52 min on 60 vCPUs (Intel Xeon).", "Together these used 52 vCPU-hours."]}}